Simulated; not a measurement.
{"formula": "Ta2CS2", "space_group": "R-3m", "property": "band gap", "method": {"name": "HSE06, without phonons or spin–orbit coupling, but for the values that name the coupling", "program": "dft", "known_error": "In our tests HSE06 closed several narrow gaps, of up to 0.3 eV, and an optical one of 0.75 eV. A zero can also be false where the real crystal has a lower symmetry."}, "notes": ["The calculation keeps the crystal's symmetry, so it could miss a gap that needs orbitals or charges to order, or atoms to pair.", "The remaining notes are on the crystal's structure and ground state.", "A real form can lie above another if it is made at high pressure or temperature. DFT can also misrank two forms, as r²SCAN puts rutile above anatase, and hcp Co above bcc."], "caution": "The crystal's structure or ground state is in some doubt; see the notes after the results.", "structure": {"cell": {"a": 3.277, "c": 25.807}, "sites": [["Ta", "6c", 0, 0, 0.3791], ["C", "3a", 0, 0, 0], ["S", "6c", 0, 0, 0.2255]], "relaxed_in": "r²SCAN+rVV10", "starting_structure": "a calculated one from the Alexandria database"}, "values": {"band_gap_eV": 0.0, "band_gap_with_spin_orbit_eV": 0.0}, "ground_state": {"method": "r²SCAN+rVV10", "program": "dft", "energy_above_hull_meV_per_atom": 16, "band_gap_eV": 0.0, "band_gap_with_spin_orbit_eV": 0.0, "magnetic_order": "none"}, "notes_on_the_results": {"notes": ["When HSE06 is made self-consistent with spin–orbit coupling, there is still no gap.", "The remaining notes are on the crystal's structure and ground state.", "The crystal's relaxation moved far from the starting structure.", "The crystal's relaxation began in space group C2/m with 5 atoms in the primitive cell, and ended within 0.03 Å of the higher symmetry of space group R-3m.", "The crystal lies 16 meV per atom above another structure of this formula, one from our own calculations in space group P3m1."]}, "run_times": {"this_property": ["HSE06 single point with band energies (5 atoms, 192 k-points, bands at 11 k-points): 32 s on 16 vCPUs (Intel Xeon).", "HSE06 single point (5 atoms, 192 k-points): 9 s on 16 vCPUs (AMD EPYC).", "r²SCAN+SOC single point with band energies (5 atoms, 363 k-points, with a search for the band edges over many further k-points): 9 s on 16 vCPUs (AMD EPYC).", "HSE06+SOC single point with band energies (5 atoms, 192 k-points, bands at 3 k-points): 2.1 min on 16 vCPUs (Intel Xeon).", "r²SCAN single point, 2 runs (5 atoms): 10 s (120 k-points) and 28 s (1,125 k-points) on 4 vCPUs (Intel Xeon).", "r²SCAN single point with band energies (5 atoms, 576 k-points, bands at 761 k-points): 10 s on 16 vCPUs (AMD EPYC).", "Together these used 52 vCPU-minutes."]}}